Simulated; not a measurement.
{"formula": "LaGaO3", "space_group": "Pnma", "property": "point defect", "of": {"defect": "interstitial Ga"}, "method": {"name": "HSE06 supercell at one k-point, with the atoms held where r²SCAN left them after a search in PBEsol, and corrected for its size", "program": "VASP 6.6.1, with our DFT code for the band gap and the permittivities, and pydefect 0.10.1 for the correction", "known_error": "This sort of defect wasn't checked systematically, but donors' levels deeper than 0.1 eV were 0.3 eV from measured ones on average, and anion vacancies' 0.5 eV."}, "notes": ["Charges from +3 to +1 were calculated, in a supercell of 80 atoms whose images lie 11.0 Å apart. There, at one mean-value k-point, away from Γ, VASP relaxed nine defect structures with PBEsol, and then, with r²SCAN, the best at each charge that the defect held. A relaxation stops, often at its first step in the second functional, once it is predicted to gain under 4 meV more in the first or 8 meV in the second, and that gain is counted. One that runs out of steps may have up to 50 meV left. The size correction (after Kumagai and Oba) uses a static permittivity of 25 to 31 by axis.", "Only its likeliest places were calculated, so a lower one may have been missed. Only the nearest neighbours are listed, so longer bonds may be left out.", "The remaining notes are on the crystal's structure and ground state.", "The gap in r²SCAN is typically 20 to 30% too narrow, by our tests."], "caution": "Some of these results are doubtful; see the notes after them.", "structure": {"cell": {"a": 5.501, "b": 7.782, "c": 5.523}, "sites": [["La", "4c", 0.0203, 0.25, 0.4947], ["Ga", "4a", 0, 0, 0], ["O", "4c", -0.0086, 0.25, 0.9307], ["O", "8d", 0.2262, 0.5371, 0.7267]], "relaxed_in": "r²SCAN", "starting_structure": "a measured one from the Crystallography Open Database"}, "values": {"host_band_gap_eV": 5.42, "stable_charges": null, "transition_levels": [{"charges": "+3/+1", "above_valence_band_eV": 3.54, "below_conduction_band_eV": 1.88}, {"charges": "+1/0", "above_valence_band_eV": null, "below_conduction_band_eV": null}]}, "ground_state": {"method": "r²SCAN", "program": "our DFT code", "energy_above_hull_meV_per_atom": 0, "magnetic_order": "none"}, "notes_on_the_results": {"notes": ["VASP then ran HSE06 on three of the defect's structures and on the perfect cell, with the atoms held. Those are the states that were stable in r²SCAN or might become so, and the hybrid hasn't tested any other charge. The valence-band top is the perfect cell's highest level, moved by r²SCAN's step from its k-point to the true top, and the gap of 5.4 eV is HSE06's by our DFT code.", "The study in r²SCAN has these doubts. No charge more negative than +1 was calculated. The defect may rearrange again to take more carriers, so which of those are stable isn't known. The hybrid ran only on its structures, so a level beside a charge of 0 isn't settled here either.", "As the Fermi level rises through the gap, the defect's charge seems to go from +3 to +1, then 0. (+3/+1) lies 3.54 eV above the valence-band top and 1.88 eV below the conduction-band bottom. It takes more than one electron at once, but there the charge +2 lies 0.06 eV higher, so near that a negative U isn't shown. (+1/0) isn't settled: at a charge of 0, its electron might trap itself in so polar a crystal, and no distortion that would trap it was calculated. It isn't known whether the defect can turn negative.", "Counting from the valence-band top, the study from r²SCAN's energies, in the same gap, has (+3/+1) at 3.47 eV; (+1/0) not settled. Not all of that study's levels are settled.", "At a charge of +3, it has 5 O at 1.79 to 2.04 Å, and one La atom has moved 0.8 Å away from it. At a charge of +1, it has 3 O at 1.98 Å, and one La atom has moved 1.0 Å away from it.", "HSE06 often makes so wide a gap too narrow, by a few tenths of an eV or, in the widest, by over 2 eV, so levels may lie further from one edge or both than is given, and one just inside the true gap may be missed."]}, "run_times": {"this_property": ["Our DFT code, r²SCAN single point (20 atoms, 36 k-points): 8 s on 4 vCPUs (AMD EPYC).", "Our DFT code, HSE06 single point with band energies (20 atoms, 24 k-points, bands at 4 k-points): 86 s on 16 vCPUs (AMD EPYC).", "Our DFT code, r²SCAN single point with band energies (20 atoms, 72 k-points, bands at 4 k-points): 15 s on 4 vCPUs (AMD EPYC).", "Our DFT code, r²SCAN DFPT Γ-point phonons, permittivity and Born charges with their ground state (20 atoms, 36 k-points, further k-points of its own for the field's response): 46 s on 16 vCPUs (AMD EPYC).", "pydefect, finite-size charge corrections, 15 runs: 2 to 4 s each on 4 vCPUs, summing to 37 s.", "Its runs, timed or not, include those on the perfect crystal, and the semilocal search for the defect's structures."]}}